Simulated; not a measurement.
{"step": "Al(CH2CHCH2)(C2H5)2* → Al(CH2CHCH2)(C2H5)* + C2H5*", "face": "NiAl(110)", "about": "Part of a network of reactions for the thermal atomic layer deposition of NiAl on itself. The slab was cut from the crystal at rev-vdW-DF2's lattice (a = 2.881 Å), and is 6.2 Å thick, with its lowest 50% of atoms held and Al and Ni outermost. In rev-vdW-DF2 it had the lowest surface energy of 8 endings of 5 low-index faces that aren't polar, each in its smallest cell, at chemical potentials midway between those of the film's equilibria with its two neighbouring solids. In rev-vdW-DF2's tests of this slab with Cl, CO and an adatom, a finer k-mesh than the energies' moved an energy of adsorption by up to 0.02 eV (1.2%), a wider cell (where the site was the same) by 0.01 eV (1.1%), and more held layers by 0.04 eV (2.9%), where the percentages are of those energies' mean size.", "method": "Plane-wave PAW DFT in our DFT code. rev-vdW-DF2 made the structures and vibrations, from starts that learned potentials proposed, and r²SCAN+rVV10, optB88-vdW and RPBE are single points on those structures. optB88-vdW is close kin to rev-vdW-DF2, so their agreement shows little, and RPBE has no dispersion, so it binds large fragments too weakly. A star marks what is adsorbed. Each fragment is alone in its cell on a clean face, where a film that grows is crowded and rough. Energies are electronic, with no zero-point energy unless they say so. The slab is Al32Ni32, with its lowest 32 atoms held, in a cell of 0.94 nm² by 25 Å, with a dipole correction. Its k-mesh is 2×2 shifted for structures and 3×3 for energies, which are extrapolated from a Gaussian smearing of 0.2 eV. Each energy had a search for lower electronic states. rev-vdW-DF2's also tested for a magnet, and the other methods have spin only where it found one. Wavenumbers are with the slab held still, so by the reduced mass the stretch of a bond to one of its atoms is too low, by up to about half where that atom is much the lighter. Reactants and products are each at their lowest found, and apart, from runs that aren't among those timed here. Free molecules and solids were relaxed in rev-vdW-DF2 too, in cells and meshes of their own, and each method has one cutoff for them and the slab. Atoms count as bonded within 1.22 times the sum of their covalent radii plus 0.1 Å, and hollows of different stacking aren't told apart.", "search": "The learned potential PET-MAD began 18 scans and 40 guesses with the bonds half made, and refined the lowest, which it also tried at 24 other places. Another learned potential climbed from 32 copies of the lowest tops. DFT tried 3 of the lowest paths, and a lower one may exist. Moves between sites and conformers are taken to be faster than the step. One calculator jumped between all these structures, which is the likely cause of any warning on its trajectory's energy.", "known_errors": ["Against 15 barriers of small molecules on Ru, Rh, Ir and NiAl, derived from measurements (three are those of functionals that match molecular beams, one of them RPBE), the mean absolute error was 0.41 eV (46% of the mean size) in rev-vdW-DF2, 0.50 (55%) in r²SCAN+rVV10, 0.35 (39%) in optB88-vdW and 0.16 (18%) in RPBE. On average rev-vdW-DF2 put the 7 from the gas 0.56 eV (77%) too low, the 5 splittings on the surface 0.29 eV (31%) too low and the 3 recombinations 0.28 eV (22%) too high. In rev-vdW-DF2, 29 differences between them of over 0.2 eV (0.87 on average) were 58% off, and 86% had the right sign. So rev-vdW-DF2 missed our pass mark (0.2 eV and 25%, with differences under 50% off and 85% right in sign). RPBE met it. Trends between faces are barely tested. No measured case had a halogen, a precursor or a large ligand, or was on Mo or a silicide.", "In all 26 whole reactions that were checked against tabulated enthalpies (of metal halides, carbonyls and RuO₄), all four methods put the way from the gaseous precursor to the film too far uphill, by a mean 1.6 to 1.9 eV a molecule (47% to 57% of the mean size). Their spread doesn't show this error, and how it's shared among the steps is unknown.", "A random 162 steps were searched again on PET-MAD alone, about three times as hard and from another seed. In rev-vdW-DF2 its top was over 0.1 eV lower (about 14% of a typical barrier) in 24, and that much higher in 11. Only 10 of the lower ones were converged saddles that lead to the products, and those were at most 0.5 eV lower.", "As a test of the program alone, VASP made r²SCAN+rVV10 single points on the same structures for 1099 steps of smaller fragments without spin. Its barriers differed from our DFT code's by a mean 0.004 eV (0.6% of their mean size), and by at most 0.03."], "outcome": "The top is a saddle that was converged on DFT's forces, with a negative curvature along its mode. DFT relaxations from its two sides gave the structures before and after it. Those could stop at 0.05 eV/Å, so either may be a shelf and no true minimum.", "top_above_the_reactants_eV": {"rev-vdW-DF2": 0.37, "r²SCAN+rVV10": 0.39, "optB88-vdW": 0.37, "RPBE": 0.42, "range": "0.05 eV, 13% of their mean size (0.02 eV without RPBE)"}, "top_above_the_free_molecule_eV": {"rev-vdW-DF2": -1.11, "r²SCAN+rVV10": -1.33, "optB88-vdW": -1.1, "RPBE": 0.54, "range": "1.87 eV, 183% of their mean size (0.23 eV without RPBE)", "signs": "differ, but only by RPBE's"}, "reaction_energy_eV": {"rev-vdW-DF2": 0.1, "r²SCAN+rVV10": 0.24, "optB88-vdW": 0.03, "RPBE": -0.21, "range": "0.45 eV, 310% of their mean size (0.21 eV without RPBE)", "signs": "differ, but only by RPBE's"}, "rates": {"about": "By transition-state theory, at kT/h over the highest in free energy of the top and the two sides, with no tunnelling, diffusion or count of equivalent paths. Where two fragments meet, a constant is per site, and is to be multiplied by both coverages. The adsorbate's atoms vibrate harmonically on a rigid slab, with imaginary modes and those under 50 cm⁻¹ raised to that, which understates the entropy of what is loosely bound.", "°C": [200, 300, 400], "forward": {"rev-vdW-DF2_zero_point_change_to_the_top_eV": 0.0, "rev-vdW-DF2_prefactor_over_the_top_at_300_°C_per_s": "1.1e+12", "log10_rate_constant_per_s": {"rev-vdW-DF2": [8.1, 8.8, 9.3], "r²SCAN+rVV10": [7.9, 8.6, 9.2], "optB88-vdW": [8.1, 8.8, 9.3], "RPBE": [7.6, 8.4, 8.9], "range": [0.5, 0.4, 0.4], "range_without_RPBE": [0.2, 0.2, 0.1]}}, "backward": {"rev-vdW-DF2_zero_point_change_to_the_top_eV": 0.0, "rev-vdW-DF2_prefactor_over_the_top_at_300_°C_per_s": "1.4e+11", "log10_rate_constant_per_s": {"rev-vdW-DF2": [8.3, 8.8, 9.1], "r²SCAN+rVV10": [9.6, 9.8, 10.0], "optB88-vdW": [7.5, 8.1, 8.5], "RPBE": [4.5, 5.6, 6.4], "range": [5.1, 4.2, 3.6], "range_without_RPBE": [2.1, 1.7, 1.5]}}, "from_the_gas": {"about": "Of an ideal gas that is trapped at every collision, and then either leaves or takes this step, on 15 sites a nm².", "collisions_per_site_and_s_at_10_Pa": [7200.0, 6500.0, 6000.0], "log10_chance_per_collision": {"rev-vdW-DF2": [0.0, 0.0, 0.0], "r²SCAN+rVV10": [0.0, 0.0, 0.0], "optB88-vdW": [0.0, 0.0, 0.0], "RPBE": [-12.6, -11.5, -10.7], "range": [12.6, 11.5, 10.7], "range_without_RPBE": [0.0, 0.0, 0.0]}}}, "in_rev-vdW-DF2": {"apart": {"Al(CH2CHCH2)(C2H5)2*": "Al to 1 Al and 1 Ni; C to 1 Ni (×2); C to 1 Al", "Al(CH2CHCH2)(C2H5)*": "Al to 2 Al and 2 Ni; C to 1 Al", "C2H5*": "C to 1 Al"}, "along_the_path": {"before": {"eV_against_the_top_on_the_structures_mesh": -0.23, "parting_Al1–C9_Å": 2.01, "bonded": "Al to 1 Al and 1 Ni; C to 1 Ni (×2); C to 1 Al"}, "top": {"eV_against_the_top_on_the_structures_mesh": 0.0, "parting_Al1–C9_Å": 2.57, "bonded": "Al to 2 Al and 1 Ni; C to 1 Al; C to 1 Ni (×2)"}, "after": {"eV_against_the_top_on_the_structures_mesh": -0.19, "parting_Al1–C9_Å": 3.74, "bonded": "Al to 2 Al and 2 Ni; C to 1 Al; C to 1 Ni (×2)"}}, "at_the_top": {"bonds_to_the_slab_Å": {"Al1–Ni(s)": [2.34], "Al1–Al(s)": [2.69, 2.95], "C9–Al(s)": [2.12], "C16–Ni(s)": [2.08], "C19–Ni(s)": [2.23]}, "own_bonds_Å": {"Al1–C2": 1.99, "C2–C5": 1.53, "C9–C12": 1.53, "C16–C19": 1.41, "Al1–C21": 2.09, "C19–C21": 1.5}, "bader_charge_e": -0.29, "bader_charges_e": {"Al1": 2.04, "C2": -0.64, "C5": 0.03, "C9": -0.65, "C12": 0.03, "C16": -0.15, "C19": -0.15, "C21": -0.67}, "work_function_eV": {"clean": 4.89, "with_it": 4.1}, "d_band_centre_of_the_bonded_atoms_when_clean_eV": -1.53, "largest_move_of_a_slab_atom_Å": 0.4, "wavenumbers_cm-1": "77i 52 75 76 86 103 111 126 150 162 182 204 221 238 247 268 298 348 366 394 496 523 572 587 616 715 873 874 890 907 911 932 943 975 1001 1021 1036 1162 1167 1168 1211 1216 1220 1339 1353 1361 1381 1384 1394 1429 1437 1439 1450 1452 2791 2848 2889 2890 2905 2911 2926 2947 2961 2968 2970 2988 2992 3001 3090", "structure_Å": "Al1 0.00 0.00 2.01; C2 0.84 -0.89 3.57; H3 0.51 -1.94 3.51; H4 0.36 -0.48 4.48; C5 2.36 -0.83 3.70; H6 2.73 -1.36 4.59; H7 2.86 -1.28 2.82; H8 2.73 0.21 3.77; C9 0.19 2.51 2.50; H10 1.17 3.03 2.46; H11 0.44 1.66 3.17; C12 -0.84 3.38 3.24; H13 -1.00 4.33 2.70; H14 -0.53 3.61 4.26; H15 -1.83 2.89 3.30; C16 -4.56 0.10 2.12; H17 -4.69 -0.92 2.50; H18 -5.40 0.77 2.35; C19 -3.27 0.65 2.04; H20 -3.20 1.74 2.05; C21 -2.02 -0.03 2.52; H22 -1.79 0.43 3.50; H23 -2.21 -1.11 2.70; Al(s) -0.03 2.47 0.39; Al(s) -1.73 0.17 -0.05; Ni(s) 0.79 0.11 -0.20; Ni(s) -4.19 0.13 0.08"}}, "notes": ["In RPBE the reactant lies above the free molecule at this structure, so that method's rates here mean little.", "No barrier was sought between the gas and its adsorbed state."], "run_times": ["a search for a fragment's poses with the learned potential PET-MAD (87 atoms): 775 s on 16 vCPUs (Intel Xeon).", "a search for a step's saddles with the learned potential PET-MAD (87 atoms): 982 s on 16 vCPUs (AMD EPYC).", "rev-vdW-DF2 search for a saddle and its ends in our DFT code, with the learned potential PET-MAD choosing the steps, 2 runs (87 atoms): 367 to 640 s each on 16 vCPUs (AMD EPYC).", "rev-vdW-DF2 relaxation of a slab in our DFT code (64 atoms): 23 s on 16 vCPUs (AMD EPYC).", "rev-vdW-DF2 single point on a slab in our DFT code, with a search for lower electronic states, 3 runs (64 to 87 atoms): 12 to 253 s each on 16 vCPUs (AMD EPYC).", "r²SCAN+rVV10 single point on a slab in our DFT code, with a search for lower electronic states, 2 runs (64 to 87 atoms): 68 to 203 s each on 16 vCPUs (AMD EPYC).", "optB88-vdW single point on a slab in our DFT code, with a search for lower electronic states, 2 runs (64 to 87 atoms): 25 to 66 s each on 16 vCPUs (AMD EPYC).", "RPBE single point on a slab in our DFT code, with a search for lower electronic states, 2 runs (64 to 87 atoms): 17 to 40 s each on 16 vCPUs (AMD EPYC).", "searches for saddles and their ends with a learned potential, and not DFT (87 atoms): 24 s on one shared H100.", "rev-vdW-DF2 force constants of an adsorbate by finite differences in our DFT code, 4 runs (87 atoms): 410 to 676 s each on 16 vCPUs (AMD EPYC)."]}